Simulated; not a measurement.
{"formula": "Ta2RhS6", "space_group": "C2/m", "property": "relaxed structure and formation energy", "method": {"name": "r²SCAN+rVV10", "program": "dft", "known_error": "On layered crystals in our tests, it missed measured formation enthalpies by 0.08 eV per atom and volumes by 1.9% on average. Its competing phases and elements may have used any of our builds. Put on one zero, their energies agreed within 0.13 meV per atom in nine of ten, but about one magnetic run in fifty ended in another state."}, "notes": ["A learned potential took the relaxation's first steps, and DFT finished it. No distortion of lower symmetry was looked for, except any that an order of spins or orbitals brings, so the crystal may be unstable against one.", "The values with spin–orbit coupling rest on a further run, with no atom moved. All the others leave it out.", "The hull is built from a list of measured and predicted phases of these elements, in the same method. Most of those were relaxed by a learned potential and then loosely by DFT, which in a few left the potential's cell as it was.", "In our tests the cohesive energies of 22 transition metals missed by 0.4 eV per atom on average, and a compound carries its elements' errors in proportion.", "The states at the Fermi level are averaged over about 0.1 eV.", "A label such as S1 counts that element's sites, in the structure's order.", "The formation energy is relative to fcc Rh, bcc Ta and orthorhombic S₈.", "Our list of phases has no other structure of this formula, so none was compared."], "values": {"formation_energy_eV_per_atom": -0.97, "energy_above_hull_meV_per_atom": 63, "cohesive_energy_eV_per_atom": 5.52, "band_gap_eV": 0.0, "states_at_fermi_level_per_eV_per_atom": 0.22, "unenhanced_sommerfeld_coefficient_mJ_per_K2_per_mol_of_atoms": 0.51, "density_g_per_cm3": 6.31, "volume_Å3_per_atom": 19.21, "magnetic_order": "none", "formation_energy_with_spin_orbit_eV_per_atom": -0.966, "band_gap_with_spin_orbit_eV": 0.0, "states_at_fermi_level_with_spin_orbit_per_eV_per_atom": 0.22, "dimensions_of_bonding": 2, "is_polar": false, "nearest_neighbours_Å": {"Rh–S": 2.32, "Ta–S": 2.47}, "neighbours": {"Rh": "4 S at 2.32 Å, 4 Ta at 3.20 Å and 2 Rh at 3.21 Å [RhS₄ square, angles 85 to 95°]", "Ta": "7 S at 2.47 to 2.61 Å, 2 Rh at 3.20 Å and 2 Ta at 3.21 Å", "S1": "1 Rh at 2.32 Å and 2 Ta at 2.49 Å", "S2": "1 Rh at 2.32 Å and 2 Ta at 2.47 Å", "S3": "3 Ta (2 at 2.48 and 1 at 2.61 Å)"}, "lowest_mixture_of_other_formulas": [{"formula": "TaRhS4", "space_group": "Pmn2_1", "share_of_atoms": 0.667, "formation_energy_eV_per_atom": -0.945, "structure_is_by_analogy": true}, {"formula": "TaS2", "space_group": "P6_3/mmc", "share_of_atoms": 0.333, "formation_energy_eV_per_atom": -1.209, "structure_is_from": "the Materials Project"}], "energy_above_that_mixture_meV_per_atom": 63}, "structure": {"cell": {"a": 12.036, "b": 3.21, "c": 9.996, "beta": 116.43}, "sites": [["Rh", "2a", 0, 0, 0], ["Ta", "4i", 0.3167, 0, 0.7078], ["S", "4i", 0.0103, 0, 0.2372], ["S", "4i", 0.2147, 0, 0.125], ["S", "4i", 0.3397, 0, 0.4603]], "relaxed_in": "r²SCAN+rVV10", "before_relaxation": {"source": "a calculated one from the Alexandria database", "space_group": "C2/m", "cell": {"a": 13.302, "b": 3.224, "c": 10.52, "beta": 120.76}, "sites": [["Rh", "2a", 0, 0, 0], ["Ta", "4i", 0.3198, 0, 0.7069], ["S", "4i", 0.0184, 0, 0.2332], ["S", "4i", 0.2048, 0, 0.1315], ["S", "4i", 0.3313, 0, 0.4658]]}}, "notes_on_the_results": {"notes": ["Through its 4 S, Rh shares edges with 4 Ta. Through its 7 S, Ta shares faces with 2 Ta, and edges with 2 Rh and 2 Ta.", "The strongest bonds, judged by their lengths, form layers, and the shortest contact between those is S–S at 3.38 Å.", "No lower state came from starting with parallel or opposed spins."]}, "run_times": {"relaxation_and_ground_state": ["The learned potential PET-MAD, first guess at the structure, which DFT may not use (9 atoms): 12 s on 4 vCPUs (AMD EPYC).", "r²SCAN+rVV10 single point, 3 runs (9 atoms): from 13 s (240 k-points, light settings) to 17 s (54 k-points, spin-polarised) on 4 vCPUs (AMD EPYC), summing to 44 s.", "r²SCAN+rVV10 single point, 8 runs (light settings): from 6 s (9 atoms, 270 k-points) to 17 s (18 atoms, 144 k-points, spin-polarised) on 16 vCPUs (AMD EPYC), summing to 83 s.", "r²SCAN+rVV10 relaxation, 2 runs (9 atoms): 12 s (225 k-points, 8 steps) and 13 s (525 k-points, 4 steps) on 16 vCPUs (AMD EPYC).", "r²SCAN+rVV10 single point with band energies (9 atoms, 288 k-points, bands at 346 k-points): 10 s on 16 vCPUs (AMD EPYC).", "r²SCAN+rVV10 single point with density of states (9 atoms, 108 k-points, 864-point k-mesh for the density of states): 6 s on 16 vCPUs (AMD EPYC).", "r²SCAN+rVV10+SOC single point with density of states (9 atoms, 108 k-points, 864-point k-mesh for the density of states): 23 s on 16 vCPUs (AMD EPYC).", "Together these used 43 vCPU-minutes."]}}